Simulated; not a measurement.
{"formula": "TlBaTeBr", "space_group": "R-3m", "property": "Bader charges", "method": {"name": "r²SCAN+rVV10, with Bader's analysis of the density", "program": "our DFT code", "known_error": "In our tests on over 100 crystals, our DFT code's and VASP's mean charges of an element differed by 0.01 e in the median, and by about 0.3 e at most, in perchlorates, where our DFT code's match a calculation with all the electrons."}, "notes": ["A Bader charge is not an oxidation state: in a salt it's usually smaller, and in an alloy it also counts how the atoms share the space.", "Our own script averages the atoms' charges, and gives any maximum of the density on a bond between two like atoms of a non-metal or metalloid to those atoms.", "The values leave out spin–orbit coupling.", "The remaining notes are on the crystal's structure and ground state.", "Without spin–orbit coupling, the gap in r²SCAN+rVV10 of a halide of Tl or Pb is typically about 10% too narrow.", "With spin–orbit coupling a gap in r²SCAN+rVV10 is usually too narrow, so it needn't be nearer the real one than the gap without."], "values": {"mean_charges_e": {"Tl": 0.41, "Ba": 1.49, "Te": -1.1, "Br": -0.79}, "mean_basin_volumes_Å3": {"Tl": 37.1, "Ba": 28.4, "Te": 51.1, "Br": 39.4}}, "structure": {"cell": {"a": 5.032, "c": 43.549}, "sites": [["Tl", "6c", 0, 0, 0.1944], ["Ba", "6c", 0, 0, 0.3893], ["Te", "6c", 0, 0, 0.1017], ["Br", "6c", 0, 0, 0.3081]], "relaxed_in": "r²SCAN+rVV10", "starting_structure": "a calculated one from the Alexandria database"}, "ground_state": {"method": "r²SCAN+rVV10", "program": "our DFT code", "energy_above_hull_meV_per_atom": 70, "magnetic_order": "none"}, "run_times": {"this_property": ["Our DFT code, r²SCAN+rVV10 single point with Bader charges (8 atoms, 128 k-points): 41 s on 4 vCPUs (Intel Xeon)."]}}